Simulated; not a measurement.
{"material": "SnS₂ on CdPSe₃", "family": "stacked monolayers of unlike semiconductors", "design": {"first": "CdPSe3", "second": "SnS2"}, "what": "The band offsets of one monolayer on another. The barrier for an electron is the second sheet's conduction edge less the first's, and for a hole the first's valence edge less the second's. Where a sheet's two faces are of different elements, the one named last faces the other sheet. A polar sheet's free structure may be given either way up. No sheet's stability was tested. Structures are Cartesian, in Å.", "method": "Each free sheet is relaxed in r²SCAN+rVV10 within its structure type, after a rough relaxation in PBEsol. Its band edges against the vacuum are HSE06's, with r²SCAN's shift by spin–orbit coupling. A slightly strained common cell, relaxed in r²SCAN+rVV10, adds the dipole that joining makes. It stands for a twisted or incommensurate stack, on which the spacing and binding depend. The sheets' mixing of states and screening of each other are left out, as are excitons, and an alloy is one ordered cell. All is in VASP, without spin polarisation.", "check_against_measurements": {"summary": "No barrier for electrons was scored against a measurement in this family. Five between dichalcogenides of Mo, W or Pt were missed by 0.07 eV on average (Baranowski 2017, Li 2021, Catanzaro 2023, Zhao 2024, Zhang 2025). The one that was found for another sheet, from MoS₂ into BN, is converted from two measurements for holes that disagree (Xing 2020, Huberich 2026), and the calculation is 1.3 eV under their mean. The barrier for holes failed its check, mostly through doubtful measurements that it missed by up to 2.8 eV, as from WSe₂ into SnS₂ (Zribi 2019). It was 0.4 to 0.5 eV too small into BN from three dichalcogenides (Ulstrup 2019, Sushko 2020, Magorrian 2022), and 0.4 too large from MoSe₂ into PbI₂ (Xiao 2020). From WS₂ into GaS it is 0.97 eV, against 0.58 for stoichiometric GaS and 0.92 for a sulphur-poor film (Lu 2021). The least change below is a guess from those misses. No binding energy was checked.", "properties": {"barrier for electrons": {"bar": "unchecked", "least_change_taken_as_resolved": "0.6 eV"}}, "failed": {"barrier for holes": "an error in a change of 1.12 eV, against a bar of 0.35 and 1.07 for predicting no change, mostly through three doubtful measurements among nine"}}, "first": {"name": "CdPSe3", "formula": "CdPSe3", "structure_type": "a honeycomb of cations around pairs of P, like FePS₃", "edges_against_the_facing_vacuum_eV": {"r2SCAN": {"valence": -5.884, "conduction": -4.01}, "HSE06": {"valence": -6.225, "conduction": -3.851}, "HSE06_with_spin_orbit_shift": {"valence": -6.217, "conduction": -3.848}}, "edges_in_this_cell's_zone": ["K", "Γ"], "gap_eV": 2.368, "least_direct_gap_eV": 2.608, "vacuum_rise_from_far_to_facing_side_eV": 0.0, "before_relaxing": {"symbols": ["Cd", "Cd", "Se", "Se", "Se", "Se", "Se", "Se", "P", "P"], "cell": [[6.65399, 0.0, 0.0], [-3.326995, 5.762524, 0.0], [0.0, 0.0, 17.541777]], "positions": [[0.0, 0.0, 8.876897], [3.326995, 1.920841, 8.66488], [-1.003358, 1.968342, 7.0], [1.120682, 2.036079, 10.541777], [-1.120682, 5.647286, 7.0], [-2.124039, 3.773946, 10.541777], [1.003358, 5.715023, 10.541777], [2.124039, 3.90942, 7.0], [0.0, 3.841683, 7.637101], [0.0, 3.841683, 9.904676]]}, "relaxed": {"symbols": ["Cd", "Cd", "Se", "Se", "Se", "Se", "Se", "Se", "P", "P"], "cell": [[6.523914, 1e-06, 0.0], [-3.261958, 5.649875, 0.0], [0.0, 0.0, 17.546954]], "positions": [[0.0, 0.0, 8.832811], [3.261957, 1.883292, 8.714143], [-1.013118, 1.935481, 7.0], [1.079222, 1.973647, 10.546954], [-1.079223, 5.559521, 7.0], [-2.09234, 3.728418, 10.546954], [1.013117, 5.597686, 10.546954], [2.09234, 3.804749, 7.0], [-0.0, 3.766584, 7.644017], [-0.0, 3.766584, 9.902937]]}}, "second": {"name": "SnS2", "formula": "SnS2", "structure_type": "octahedra, like CdI₂", "edges_against_the_facing_vacuum_eV": {"r2SCAN": {"valence": -7.094, "conduction": -5.125}, "HSE06": {"valence": -7.396, "conduction": -4.936}, "HSE06_with_spin_orbit_shift": {"valence": -7.391, "conduction": -4.934}}, "edges_in_this_cell's_zone": ["0.28 Å⁻¹ from Γ", "M"], "gap_eV": 2.457, "least_direct_gap_eV": 2.74, "vacuum_rise_from_far_to_facing_side_eV": 0.0, "before_relaxing": {"symbols": ["S", "Sn", "S"], "cell": [[3.4892, 0.0, 0.0], [-1.7446, 3.021736, 0.0], [0.0, 0.0, 16.753491]], "positions": [[-0.0, 2.014491, 7.0], [0.0, 0.0, 8.376745], [1.7446, 1.007245, 9.753491]]}, "relaxed": {"symbols": ["S", "Sn", "S"], "cell": [[3.656027, 0.0, 0.0], [-1.828014, 3.166213, 0.0], [0.0, 0.0, 16.933342]], "positions": [[-0.0, 2.110808, 7.0], [-0.0, 0.0, 8.466671], [1.828014, 1.055404, 9.933342]]}}, "alignment": "type II, with electrons in SnS₂ and holes in CdPSe₃, 1.32 eV apart", "barriers_from_first_into_second_eV": {"electron": -1.052, "hole": 1.14}, "stack": {"principal_strains": [[0.0052, 0.0052], [-0.0051, -0.0051]], "spacing_A": 3.496, "rigid_binding_meV_per_A2": 12.26, "rise_of_second_sheet_by_the_dipole_eV": 0.034, "before_relaxing": {"symbols": ["Cd", "Cd", "Se", "Se", "Se", "Se", "Se", "Se", "P", "P", "Cd", "Cd", "Se", "Se", "Se", "Se", "Se", "Se", "P", "P", "Cd", "Cd", "Se", "Se", "Se", "Se", "Se", "Se", "P", "P", "Cd", "Cd", "Se", "Se", "Se", "Se", "Se", "Se", "P", "P", "S", "Sn", "S", "S", "Sn", "S", "S", "Sn", "S", "S", "Sn", "S", "S", "Sn", "S", "S", "Sn", "S", "S", "Sn", "S", "S", "Sn", "S", "S", "Sn", "S", "S", "Sn", "S", "S", "Sn", "S", "S", "Sn", "S", "S", "Sn", "S"], "cell": [[13.115082, 0.0, 0.0], [-6.55754, 11.357995, 0.0], [0.0, 0.0, 23.819296]], "positions": [[0.0, 0.0, 8.832811], [3.278771, 1.892999, 8.714143], [-1.018339, 1.945458, 7.0], [1.084785, 1.98382, 10.546954], [-1.084784, 5.588178, 7.0], [-2.103124, 3.747636, 10.546954], [1.018341, 5.626539, 10.546954], [2.103126, 3.82436, 7.0], [1e-06, 3.785999, 7.644017], [1e-06, 3.785999, 9.902937], [-3.27877, 5.678998, 8.832811], [1e-06, 7.571997, 8.714143], [-4.297109, 7.624455, 7.0], [-2.193985, 7.662818, 10.546954], [-4.363554, 11.267175, 7.0], [-5.381894, 9.426634, 10.546954], [-2.260429, 11.305537, 10.546954], [-1.175644, 9.503358, 7.0], [-3.278769, 9.464997, 7.644017], [-3.278769, 9.464997, 9.902937], [6.557541, -0.0, 8.832811], [9.836312, 1.892999, 8.714143], [5.539202, 1.945458, 7.0], [7.642326, 1.98382, 10.546954], [5.472757, 5.588178, 7.0], [4.454417, 3.747636, 10.546954], [7.575882, 5.626539, 10.546954], [8.660667, 3.82436, 7.0], [6.557542, 3.785999, 7.644017], [6.557542, 3.785999, 9.902937], [3.278771, 5.678998, 8.832811], [6.557542, 7.571997, 8.714143], [2.260432, 7.624455, 7.0], [4.363557, 7.662818, 10.546954], [2.193987, 11.267175, 7.0], [1.175647, 9.426634, 10.546954], [4.297112, 11.305537, 10.546954], [5.381897, 9.503358, 7.0], [3.278772, 9.464997, 7.644017], [3.278772, 9.464997, 9.902937], [9.389673, 1.334923, 16.819296], [10.902951, 2.791076, 15.352625], [8.885246, 3.373538, 13.885954], [6.867542, 3.955999, 16.819296], [8.38082, 5.412152, 15.352625], [6.363115, 5.994614, 13.885954], [5.858689, 0.461231, 16.819296], [7.371968, 1.917384, 15.352625], [5.354262, 2.499846, 13.885954], [4.345411, 6.577075, 16.819296], [5.85869, 8.033228, 15.352625], [3.840984, 8.61569, 13.885954], [3.336558, 3.082307, 16.819296], [4.849837, 4.53846, 15.352625], [2.832132, 5.120922, 13.885954], [-4.229835, 10.945535, 16.819296], [3.840984, 1.043692, 15.352625], [1.823279, 1.626154, 13.885954], [1.82328, 9.198151, 16.819296], [3.336559, 10.654304, 15.352625], [1.318853, 11.236766, 13.885954], [0.814427, 5.703383, 16.819296], [2.327706, 7.159536, 15.352625], [0.310001, 7.741998, 13.885954], [-0.194426, 2.208615, 16.819296], [1.318853, 3.664768, 15.352625], [-0.698852, 4.24723, 13.885954], [5.354264, 10.071843, 16.819296], [0.31, 0.17, 15.352625], [11.407377, 0.752462, 13.885954], [-1.707704, 8.324459, 16.819296], [-0.194425, 9.780612, 15.352625], [-2.21213, 10.363074, 13.885954], [10.398526, 4.829691, 16.819296], [-1.203278, 6.285844, 15.352625], [-3.220983, 6.868306, 13.885954], [7.876395, 7.450767, 16.819296], [-3.725409, 8.90692, 15.352625], [7.371968, 9.489382, 13.885954]]}, "relaxed": {"symbols": ["Cd", "Cd", "Se", "Se", "Se", "Se", "Se", "Se", "P", "P", "Cd", "Cd", "Se", "Se", "Se", "Se", "Se", "Se", "P", "P", "Cd", "Cd", "Se", "Se", "Se", "Se", "Se", "Se", "P", "P", "Cd", "Cd", "Se", "Se", "Se", "Se", "Se", "Se", "P", "P", "S", "Sn", "S", "S", "Sn", "S", "S", "Sn", "S", "S", "Sn", "S", "S", "Sn", "S", "S", "Sn", "S", "S", "Sn", "S", "S", "Sn", "S", "S", "Sn", "S", "S", "Sn", "S", "S", "Sn", "S", "S", "Sn", "S", "S", "Sn", "S"], "cell": [[13.115082, 0.0, 0.0], [-6.55754, 11.357995, 0.0], [0.0, 0.0, 23.987274]], "positions": [[-0.000393, 0.001052, 8.823152], [3.279157, 1.892276, 8.710998], [-1.016529, 1.953257, 7.00222], [1.071538, 1.990836, 10.535628], [-1.080684, 5.584217, 7.002044], [-2.103978, 3.747798, 10.540869], [1.013076, 5.620036, 10.545694], [2.094827, 3.822568, 7.00475], [-0.001939, 3.787462, 7.64317], [-0.004773, 3.7882, 9.900888], [-3.279634, 5.677639, 8.825575], [0.000223, 7.572354, 8.713457], [-4.293867, 7.631826, 7.003114], [-2.192042, 7.674411, 10.539255], [-4.358826, 11.261403, 7.000059], [-5.370452, 9.428153, 10.524678], [-2.263624, 11.311021, 10.526569], [-1.18079, 9.501974, 7.0], [-3.276436, 9.466197, 7.639486], [-3.273962, 9.468217, 9.894845], [6.558092, 0.00065, 8.825563], [9.83604, 1.89428, 8.712983], [5.541248, 1.953305, 7.002169], [7.632973, 1.984415, 10.546019], [5.478859, 5.582319, 7.001794], [4.458914, 3.757745, 10.541757], [7.584494, 5.617131, 10.536212], [8.652866, 3.821149, 7.00163], [6.557622, 3.785812, 7.643358], [6.557932, 3.785248, 9.903266], [3.278997, 5.678925, 8.826291], [6.556667, 7.571174, 8.710062], [2.26102, 7.630723, 7.0009], [4.36329, 7.658884, 10.530523], [2.199519, 11.261501, 7.004811], [1.183772, 9.424804, 10.543518], [4.293106, 11.291416, 10.541852], [5.373694, 9.502514, 7.002076], [3.278111, 9.462861, 7.642564], [3.278515, 9.460831, 9.900042], [9.388556, 1.334942, 16.979815], [10.903637, 2.792044, 15.506804], [8.886836, 3.376545, 14.028253], [6.867231, 3.956948, 16.979452], [8.38067, 5.410225, 15.506187], [6.355554, 5.998869, 14.033686], [5.859191, 0.459838, 16.981436], [7.371468, 1.916815, 15.503713], [5.359297, 2.494836, 14.030213], [4.34287, 6.578381, 16.981767], [5.856962, 8.033173, 15.513471], [3.833923, 8.627688, 14.035769], [3.338532, 3.085245, 16.981749], [4.848265, 4.539054, 15.505115], [2.83628, 5.121087, 14.026333], [-4.229792, 10.94532, 16.987274], [3.841848, 1.042722, 15.511358], [1.833561, 1.619931, 14.039891], [1.819492, 9.196881, 16.98245], [3.336343, 10.656123, 15.508094], [1.318278, 11.24026, 14.027445], [0.816885, 5.705428, 16.981145], [2.325728, 7.160801, 15.505356], [0.306275, 7.73811, 14.025118], [-0.19365, 2.209976, 16.984265], [1.31898, 3.666652, 15.507406], [-0.690829, 4.246712, 14.030482], [5.350549, 10.071927, 16.986355], [0.310602, 0.170965, 15.515333], [11.415238, 0.760589, 14.036446], [-1.704133, 8.32176, 16.984561], [-0.192921, 9.778898, 15.506643], [-2.213644, 10.350701, 14.039383], [-2.71369, 4.828654, 16.980923], [-1.202956, 6.286586, 15.507057], [-3.228368, 6.863851, 14.032584], [7.878906, 7.446668, 16.984142], [-3.723968, 8.904526, 15.514195], [7.364128, 9.489527, 14.048545]]}}, "run_times": ["r²SCAN+rVV10 relaxation of a free sheet in VASP, on 5×5 k-points (10 atoms): 875 s on 16 vCPUs (AMD EPYC).", "r²SCAN and HSE06 bands of a free sheet in VASP, on 6×6 k-points (10 atoms): 151 s on 60 vCPUs (AMD EPYC).", "r²SCAN bands of a free sheet with spin–orbit coupling in VASP, on 6×6 k-points (10 atoms): 87 s on 60 vCPUs (AMD EPYC).", "r²SCAN+rVV10 relaxation of a free sheet in VASP, on 9×9 k-points (3 atoms): 256 s on 16 vCPUs (AMD EPYC).", "r²SCAN and HSE06 bands of a free sheet in VASP, on 18×18 k-points (3 atoms): 174 s on 16 vCPUs (Intel Xeon).", "r²SCAN bands of a free sheet with spin–orbit coupling in VASP, on 36×36 k-points (3 atoms): 240 s on 16 vCPUs (Intel Xeon).", "r²SCAN+rVV10 search for the stack's spacing in VASP, on 2×2 k-points (79 atoms): 2,193 s on 60 vCPUs (AMD EPYC).", "r²SCAN+rVV10 relaxation of the stack in VASP, on 2×2 k-points (79 atoms): 1,555 s on 60 vCPUs (AMD EPYC).", "r²SCAN+rVV10 energy and dipole of the stack in VASP, on 2×2 k-points (79 atoms): 752 s on 60 vCPUs (AMD EPYC).", "r²SCAN+rVV10 energy and dipole of the stack's lower sheet in VASP, on 2×2 k-points (40 atoms): 195 s on 60 vCPUs (Intel Xeon).", "r²SCAN+rVV10 energy and dipole of the stack's upper sheet in VASP, on 2×2 k-points (39 atoms): 439 s on 60 vCPUs (AMD EPYC)."]}